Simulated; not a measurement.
{"formula": "Ag2MgInF7", "space_group": "Imma", "property": "phonon spectrum", "method": {"name": "harmonic phonons by finite displacements in r²SCAN", "program": "Our DFT code for the forces and phonopy 4.13 for the interpolation, with our own scripts for the force constants and sums", "known_error": "In our tests of r²SCAN, 11 of 136 crystals with a measured structure had an imaginary mode, and in 7 crystals whose lowest mode was at 20i to 73i cm⁻¹, VASP's lay within 9 cm⁻¹ of it."}, "notes": ["The force constants are from frozen waves at 5 distinct wavevectors, on a superlattice that is at least 14 Å across.", "The LO–TO splitting is from Born charges and ε∞ found by perturbation theory in our DFT code with r²SCAN.", "The optical frequencies at Γ are without the shift of the longitudinal modes.", "The zone's boundary is listed only where a wave doubles the cell.", "The dispersion's lines are in the reciprocal axes of the conventional cell, and run from Γ up to the wave that doubles the primitive cell. A point with * is interpolated, which is least sure for the lowest branches, and can make a real mode imaginary. At ζ = 0 the longitudinal modes have their shift for that direction.", "A negative frequency is an imaginary one.", "Wavevectors q are in the reciprocal axes of the conventional cell. After ≡ comes the shortest equivalent one.", "The remaining notes are on the crystal's structure and ground state.", "r²SCAN puts Cu's and Ag's filled d levels too high, so such a compound's gap is typically 1 to 2 eV too narrow, and can close."], "caution": "Some of these results are doubtful; see the notes after them.", "values": {"has_imaginary_modes": true, "most_imaginary_frequency_cm-1": -40, "most_imaginary_at": "q = (0, 0, 1) ≡ (0, 1, 0)", "highest_frequency_cm-1": 588, "optical_frequencies_at_gamma_cm-1": [-14, -13, 13, 36, 37, 49, 53, 58, 62, 62, 68, 84, 95, 105, 113, 115, 120, 121, 122, 137, 138, 155, 156, 157, 158, 165, 177, 184, 186, 187, 201, 202, 204, 206, 219, 234, 245, 248, 254, 270, 271, 278, 295, 299, 368, 369, 376, 378, 380, 388, 402, 406, 411, 418, 454, 486, 497, 507, 512, 515, 520, 534, 561], "highest_longitudinal_frequency_at_gamma_cm-1": 588, "frequencies_at_zone_boundary_cm-1": {"q = (0, 0, 1) ≡ (0, 1, 0)": [-40, -12, -5, 16, 17, 40, 47, 60, 61, 61, 62, 76, 83, 83, 101, 107, 110, 110, 111, 112, 120, 134, 136, 139, 139, 141, 163, 165, 168, 170, 174, 186, 214, 218, 223, 226, 234, 236, 237, 240, 250, 251, 264, 290, 295, 297, 298, 327, 343, 352, 359, 385, 392, 408, 427, 441, 445, 452, 463, 469, 484, 526, 550, 550, 550, 559], "q = (0, 1/2, 1/2)": [-27, -5, 21, 24, 33, 36, 45, 49, 50, 50, 66, 78, 86, 90, 93, 94, 95, 102, 112, 116, 121, 125, 137, 140, 144, 155, 158, 166, 172, 177, 185, 193, 203, 203, 207, 211, 227, 233, 236, 250, 250, 254, 260, 273, 284, 293, 305, 336, 363, 373, 377, 383, 383, 404, 424, 430, 449, 459, 467, 495, 496, 510, 530, 538, 556, 560], "q = (1/2, 0, 1/2)": [-19, -9, 8, 19, 32, 38, 42, 46, 60, 76, 76, 77, 79, 84, 89, 97, 97, 101, 114, 114, 115, 124, 138, 140, 143, 149, 151, 166, 169, 178, 180, 196, 210, 216, 217, 220, 228, 230, 245, 245, 264, 267, 271, 272, 284, 295, 310, 321, 340, 366, 371, 379, 387, 389, 416, 428, 445, 456, 469, 482, 502, 515, 532, 536, 564, 577], "q = (1/2, 1/2, 0)": [-10, -10, 24, 24, 43, 43, 46, 46, 68, 68, 70, 70, 80, 80, 83, 83, 101, 101, 109, 109, 130, 130, 138, 138, 148, 148, 157, 157, 178, 178, 185, 185, 199, 199, 225, 225, 231, 231, 245, 245, 270, 270, 278, 278, 291, 291, 314, 314, 351, 351, 366, 366, 401, 401, 418, 418, 438, 438, 478, 478, 509, 509, 536, 536, 572, 572]}, "dispersion_cm-1": {"(ζ, 0, 0)": {"ζ = 0": [-14, -13, 0, 0, 0, 13, 36, 37, 49, 53, 59, 62, 62, 68, 84, 95, 108, 115, 116, 120, 121, 122, 137, 138, 155, 156, 157, 158, 165, 177, 184, 187, 187, 201, 202, 204, 219, 225, 234, 248, 254, 270, 271, 278, 286, 295, 299, 368, 369, 376, 378, 388, 393, 402, 406, 411, 418, 454, 486, 497, 507, 515, 520, 534, 540, 588], "ζ = 1/2*": [-24, -12, -4, 12, 33, 43, 48, 52, 60, 66, 73, 75, 85, 88, 90, 91, 94, 100, 101, 115, 116, 124, 131, 136, 153, 156, 160, 163, 175, 176, 181, 187, 196, 216, 219, 220, 228, 234, 238, 248, 265, 276, 282, 284, 285, 293, 313, 316, 348, 350, 367, 374, 394, 406, 409, 422, 425, 457, 477, 483, 495, 505, 534, 544, 567, 581], "ζ = 1": [-40, -12, -5, 16, 17, 40, 47, 60, 61, 61, 62, 76, 83, 83, 101, 107, 110, 110, 111, 112, 120, 134, 136, 139, 139, 141, 163, 165, 168, 170, 174, 186, 214, 218, 223, 226, 234, 236, 237, 240, 250, 251, 264, 290, 295, 297, 298, 327, 343, 352, 359, 385, 392, 408, 427, 441, 445, 452, 463, 469, 484, 526, 550, 550, 550, 559]}, "(0, ζ, 0)": {"ζ = 0": [-14, -13, 0, 0, 0, 28, 36, 37, 49, 53, 58, 62, 62, 73, 84, 95, 105, 113, 115, 120, 121, 122, 138, 155, 156, 157, 158, 162, 165, 178, 184, 186, 187, 201, 202, 204, 206, 219, 245, 248, 254, 270, 271, 278, 282, 295, 299, 369, 376, 378, 380, 385, 388, 402, 406, 413, 418, 454, 497, 507, 512, 515, 520, 534, 539, 561], "ζ = 1/2*": [-17, -14, 17, 23, 30, 33, 48, 51, 52, 56, 62, 63, 71, 76, 95, 96, 99, 113, 115, 119, 120, 136, 139, 139, 151, 153, 154, 161, 168, 172, 173, 184, 199, 205, 210, 218, 223, 242, 243, 248, 251, 259, 267, 269, 289, 298, 298, 356, 361, 365, 365, 379, 392, 414, 416, 422, 427, 460, 478, 479, 502, 528, 537, 540, 547, 560], "ζ = 1": [-40, -12, -5, 16, 17, 40, 47, 60, 61, 61, 62, 76, 83, 83, 101, 107, 110, 110, 111, 112, 120, 134, 136, 139, 139, 141, 163, 165, 168, 170, 174, 186, 214, 218, 223, 226, 234, 236, 237, 240, 250, 251, 264, 290, 295, 297, 298, 327, 343, 352, 359, 385, 392, 408, 427, 441, 445, 452, 463, 469, 484, 526, 550, 550, 550, 559]}, "(0, 0, ζ)": {"ζ = 0": [-13, 0, 0, 0, 13, 14, 36, 49, 50, 53, 58, 62, 63, 68, 84, 98, 105, 113, 115, 120, 122, 136, 137, 150, 155, 156, 157, 158, 165, 177, 186, 187, 199, 201, 202, 204, 206, 219, 234, 245, 253, 254, 270, 271, 279, 295, 299, 368, 369, 376, 380, 388, 393, 402, 406, 411, 444, 479, 486, 507, 512, 515, 520, 523, 534, 561], "ζ = 1/2*": [-22, 6, 15, 26, 35, 37, 39, 40, 56, 59, 61, 77, 79, 91, 95, 95, 102, 105, 116, 118, 125, 125, 126, 135, 145, 156, 158, 160, 171, 177, 180, 187, 202, 212, 219, 223, 223, 231, 242, 243, 249, 253, 257, 263, 280, 288, 306, 353, 364, 368, 369, 376, 391, 416, 417, 425, 434, 472, 480, 484, 498, 515, 534, 539, 546, 560], "ζ = 1": [-40, -12, -5, 16, 17, 40, 47, 60, 61, 61, 62, 76, 83, 83, 101, 107, 110, 110, 111, 112, 120, 134, 136, 139, 139, 141, 163, 165, 168, 170, 174, 186, 214, 218, 223, 226, 234, 236, 237, 240, 250, 251, 264, 290, 295, 297, 298, 327, 343, 352, 359, 385, 392, 408, 427, 441, 445, 452, 463, 469, 484, 526, 550, 550, 550, 559]}}, "density_of_states": {"bin_width_cm-1": 40, "percent_of_modes": [6, 11, 11, 10, 8, 9, 9, 4, 3, 7, 5, 3, 4, 4, 2], "percent_imaginary": 3.1}, "mean_frequency_cm-1": null, "zero_point_energy_meV_per_atom": null, "vibrational_entropy_J_per_K_mol_atoms": null, "isochoric_heat_capacity_J_per_K_mol_atoms": null}, "structure": {"cell": {"a": 7.466, "b": 10.582, "c": 7.803}, "sites": [["Ag", "4a", 0, 0, 0], ["Ag", "4c", 0.25, 0.25, 0.25], ["Mg", "4d", 0.25, 0.25, 0.75], ["In", "4b", 0, 0, 0.5], ["F", "4e", 0, 0.25, 0.8153], ["F", "8h", 0, 0.1012, 0.269], ["F", "16j", 0.2073, 0.1191, 0.5709]], "relaxed_in": "r²SCAN", "starting_structure": "a calculated one from the Materials Cloud three-dimensional crystals database, as copied in the data set Massive Atomic Diversity"}, "ground_state": {"method": "r²SCAN", "program": "our DFT code", "energy_above_hull_meV_per_atom": 9, "magnetic_order": "none"}, "notes_on_the_results": {"notes": ["There are imaginary modes at 5 of the 5 wavevectors that were calculated. The lowest calculated mode is 40i cm⁻¹ at the zone-boundary point q = (0, 0, 1) ≡ (0, 1, 0). It has 66% of its kinetic energy on Ag and 26% on F, and moves the atoms mostly along b. F moves furthest. So the crystal would distort at 0 K, unless zero-point motion prevents it. Heat can make such a structure stable, which harmonic phonons can't show.", "The sums over the modes don't count as values, since they need every mode to be real. With every imaginary mode, which is 3.1% of all, taken as a real one of the same size, the sums over the zone give a mean frequency of 233 cm⁻¹, a zero-point energy of 43.3 meV per atom, and at 298 K an entropy of 32.2 and a heat capacity of 21.8 J/(K·mol of atoms)."]}, "run_times": {"this_property": ["Our DFT code, r²SCAN single point (22 atoms, 128 k-points): 50 s on 4 vCPUs (AMD EPYC).", "Our DFT code, r²SCAN single point, 92 runs: from 22 s (22 atoms, 128 k-points) to 2.1 min (44 atoms, 64 k-points) on 16 vCPUs, summing to 79 min.", "Our DFT code, r²SCAN DFPT permittivity and Born charges with their ground state (22 atoms, 48 k-points, further k-points of its own for the field's response): 46 s on 16 vCPUs (AMD EPYC).", "phonopy, phonon spectrum and thermal properties from given force constants (22 atoms): 21 s on 4 vCPUs (Intel Xeon).", "phonopy, phonon density of states from given force constants (22 atoms): 8 s on 4 vCPUs (Intel Xeon).", "phonopy, phonon dispersion from given force constants (22 atoms): 2 s on 4 vCPUs (Intel Xeon).", "Together these used 21 vCPU-hours."]}}